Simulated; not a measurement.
{"formula": "TbCl2F", "space_group": "C2/c", "property": "large polarons", "method": {"name": "r²SCAN, by Fröhlich's model and Feynman's solution of it, from the band masses, the Born charges and the vibrations at Γ", "program": "our DFT code", "known_error": "In our tests on six simple semiconductors and halides, the electrons' coupling lay within 20% of the value that follows from measurements in five (listed by Devreese, arXiv:cond-mat/0004497) and was half of it in CuCl (whose measured phonon we took from memory), and holes, edges of d or f bands and compounds of Pb, Bi or Po weren't tested; none of those tests used our PAW files with 4f in the core."}, "notes": ["With 4f held in the core, the band edges are those of the other electrons, and the real crystal may have a 4f level between them.", "Masses are in electron masses, at the polar phonons' energy from each band edge, and α is the Fröhlich coupling. The model leaves out short-range forces, which can trap a carrier whatever its α.", "Here k is in the reciprocal vectors of the cell that is given.", "The remaining notes are on the crystal's structure and ground state.", "Tb is calculated as trivalent, with its 4f electrons held in the core, so their moment and levels are left out. Its PAW file is pslibrary's, regenerated with an added f projector that was set by agreement with VASP.", "Tb's filled 4f level can really lie above the anions' bands, and narrow the gap greatly.", "The gap in r²SCAN is usually too narrow, unless a real 4f level lies inside it."], "caution": "Some of these results are doubtful; see the notes after them.", "values": {"electron_frohlich_coupling": null, "electron_polaron_binding_meV": null, "electron_polaron_mass_m_e": null, "hole_frohlich_coupling": 6.62, "hole_polaron_binding_meV": null, "hole_polaron_mass_m_e": null, "mean_longitudinal_polar_phonon_meV": 34}, "structure": {"cell": {"a": 8.884, "b": 5.808, "c": 6.827, "beta": 109.79}, "sites": [["Tb", "4e", 0, 0.2316, 0.25], ["Cl", "8f", 0.1896, 0.4732, 0.6059], ["F", "4a", 0, 0, 0]], "relaxed_in": "r²SCAN", "starting_structure": "a calculated one from the Materials Project"}, "ground_state": {"method": "r²SCAN", "program": "our DFT code", "energy_above_hull_meV_per_atom": 2, "magnetic_order_without_4f_moments": "none"}, "notes_on_the_results": {"notes": ["ε∞ is 3.27 and ε₀ is 9.76, and 1/ε∞ − 1/ε₀, as a mean over directions, is 0.204. The longitudinal polar modes that screen most lie between 22 and 63 meV.", "Electrons, at a point near k = (0.37, 0, 0.11): the conductivity mass is 1.8, and α uses ⟨√m⟩² = 1.9. Summed over the polar modes, α is 5.60, and with a mean phonon of 34 meV the length √(ħ/2mω) is 7.7 Å. The polaron is bound by 213 meV, and its mass is 12. The polaron's binding and mass are unsure, since so strongly coupled a carrier may well trap itself and hop, which a large polaron's model doesn't describe. None of these numbers for the electrons counts as a value, since in r²SCAN another valley at the zone-boundary point k = (1, 0, 0), or a flat stretch of the band, lies within 0.05 eV of their edge, and the model leaves that out.", "Holes, at a point near k = (0.67, 0, −0.02): the conductivity mass is 1.7, and α uses ⟨√m⟩² = 2.6. Summed over the polar modes, α is 6.62, and with a mean phonon of 34 meV the length √(ħ/2mω) is 6.6 Å. The polaron is bound by 259 meV, and its mass is 190. With the band's anisotropy, the coupling is taken to add to the polaron's mass as α = 10.07 would in a round band. By direction and band, the masses run from about 0.62 to 10 or more, so one mass stands for them only roughly. The polaron's binding and mass count as no value, since so strongly coupled a carrier may well trap itself and hop, which a large polaron's model doesn't describe."]}, "run_times": {"this_property": ["Our DFT code, r²SCAN DFPT Γ-point phonons, permittivity and Born charges with their ground state (8 atoms, 72 k-points, 288-point k-mesh for the field's response in a reduced basis, 480-point k-mesh for the sum of the electric susceptibility): 1.7 min on 16 vCPUs (Intel Xeon).", "Our DFT code, r²SCAN single point with band energies, 2 runs (8 atoms, 72 k-points): 5 s (bands at 197 k-points) and 9 s (bands at 196 k-points) on 16 vCPUs (Intel Xeon).", "Our DFT code, r²SCAN single point with band energies, 6 runs (8 atoms, 72 k-points): from 5 s to 12 s (both of those: bands at 15 k-points) on 4 vCPUs, summing to 58 s.", "Together these used 35 vCPU-minutes."]}}